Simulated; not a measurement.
{"formula": "Ba2Cd2Sb3", "space_group": "C2/m", "property": "dielectric response", "method": {"name": "r²SCAN perturbation theory for the field, and r²SCAN+rVV10 finite displacements for the vibrations, at 0 K", "program": "dft", "known_error": "In our tests against measurements, in r²SCAN, electronic permittivities were typically 5% off (81 crystals)."}, "notes": ["The values leave out spin–orbit coupling."], "caution": "Some of these results are doubtful; see the notes after them.", "structure": {"cell": {"a": 18.131, "b": 4.846, "c": 13.45, "beta": 126.84}, "sites": [["Ba", "4i", 0.1018, 0, 0.4439], ["Ba", "4i", 0.2359, 0, 0.8372], ["Cd", "4i", 0.0908, 0, 0.1529], ["Cd", "4i", 0.4581, 0, 0.1897], ["Sb", "4i", 0.1126, 0, 0.9572], ["Sb", "4i", 0.3454, 0, 0.6971], ["Sb", "4i", 0.4193, 0, 0.375]], "relaxed_in": "r²SCAN+rVV10", "starting_structure": "a measured one from the Crystallography Open Database"}, "values": {"static_permittivity": null, "electronic_permittivity": null, "ionic_permittivity": null, "refractive_index": null, "principal_refractive_indices": null, "birefringence": null, "reflectance_below_the_gap": null, "electronic_polarisability_Å3_per_formula_unit": null, "static_permittivity_tensor": null, "electronic_permittivity_tensor": null, "born_charges_e": null, "infrared_active_frequencies_cm-1": null, "permittivity_that_each_adds": null, "other_optical_frequencies_cm-1": null, "highest_polar_longitudinal_frequency_cm-1": null}, "ground_state": {"method": "r²SCAN+rVV10", "program": "dft", "energy_above_hull_meV_per_atom": 0, "magnetic_order": "none"}, "notes_on_the_results": {"notes": ["The numbers that follow are only as calculated, and are too unsure to count as results. In r²SCAN+rVV10 the least direct gap is only 0.27 eV, under our limit of 0.3 eV, below which the response to a field may not be converged.", "Electronic permittivity ε∞, with the ions held: 14.18 along b, and from 11.90 to 14.10 in the plane of a and c, with a mean of 13.39. Well below the gap and above the vibrations, the mean gives a refractive index of 3.660, and the birefringence is 0.316. The least direct gap is only 0.27 eV in r²SCAN+rVV10, whose gaps are usually too narrow, so the electronic permittivity and the figures that grow with it may be too large. In our tests r²SCAN's ε∞ was 7% above measurement in GaAs, but 29% in Cu₂O, whose band edge has d states.", "Born charges in e, as means over directions, with their range over an element's sites: Ba +2.54 to +2.64, Cd +1.90 to +1.99, Sb −3.40 to −2.41.", "Static permittivity, with the ions free and the cell held: 19.8 along b, and from 19.7 to 21.5 in the plane of a and c, with a mean of 20.3. Of the 6.92 that the ions add to the mean permittivity, 1.39 comes from the vibration at 110 cm⁻¹ (kinetic energy 62% Sb, 20% Ba and 18% Cd), 1.18 from that at 126 cm⁻¹ (57% Sb and 39% Cd) and 1.06 from that at 105 cm⁻¹ (49% Sb and 46% Ba). The lowest vibration that adds 0.1 or more is at 71 cm⁻¹ (47% Ba, 39% Sb and 15% Cd), and adds 0.36. The polar vibrations' mean frequency, weighted by what each adds and taken over inverse squares, is 103 cm⁻¹.", "Optical vibrations at Γ, without the longitudinal shift, run from 40 to 177 cm⁻¹, and number 39. The lowest optical vibration's kinetic energy is 54% Cd and 39% Sb, and the highest one's 96% Sb. With the field that a long polar wave brings, the polar vibrations reach 155 cm⁻¹ at most, so the highest frequency is still the 177 of one that isn't polar.", "The remaining notes are on the crystal's structure and ground state.", "In r²SCAN+rVV10, a gap as narrow as this crystal's is often half the real one, or less."]}, "run_times": {"this_property": ["r²SCAN+rVV10 finite-difference Γ-point phonons with their ground state (14 atoms, 80 k-points): 8.2 min on 16 vCPUs (Intel Xeon).", "r²SCAN DFPT permittivity and Born charges with their ground state (14 atoms, 80 k-points, further k-points of its own for the field's response): 11 min on 16 vCPUs (Intel Xeon).", "Together these used 5.0 vCPU-hours."]}}